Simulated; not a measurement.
{"formula": "Sr2LaTe3", "space_group": "P-3m1", "property": "plasma frequency and Fermi velocity", "method": {"name": "r²SCAN+rVV10", "program": "The DFT code and BoltzTraP2 26.3.1", "known_error": "In our tests on 28 metals, its plasma frequencies missed the measured ones by 13% in the median and were mostly too high, most of all in the magnets Fe and FeSn, at 1.7 and 2.6 times the measured."}, "notes": ["BoltzTraP2 interpolated the bands from 303 irreducible k-points. The sums over the Fermi surface are at 300 K, without spin–orbit coupling. The plasma frequency is Drude's, unscreened. All electrons are taken to have one mean free path λ, which isn't calculated. Correlations that make electrons heavier are left out."], "values": {"plasma_frequency_eV": 2.62, "rms_fermi_velocity_1e5_m_per_s": 5.39, "resistivity_times_mean_free_path_1e-16_ohm_m2": 39.2, "lowest_plasma_frequency_eV": 1.3, "highest_plasma_frequency_eV": 3.07, "resistivity_times_mean_free_path_along_best_axis_1e-16_ohm_m2": 28.6, "resistivity_times_mean_free_path_along_worst_axis_1e-16_ohm_m2": 154}, "structure": {"cell": {"a": 4.627, "c": 11.525}, "sites": [["Sr", "2d", "1/3", "2/3", 0.3324], ["La", "1a", 0, 0, 0], ["Te", "1b", 0, 0, 0.5], ["Te", "2d", "1/3", "2/3", 0.8367]], "relaxed_in": "r²SCAN+rVV10", "starting_structure": "a calculated one from the Open Quantum Materials Database"}, "ground_state": {"method": "r²SCAN+rVV10", "program": "dft", "energy_above_hull_meV_per_atom": 30, "magnetic_order": "none"}, "notes_on_the_results": {"notes": ["The plasma frequency is 3.07 eV in the ab plane and 1.30 along c, with a root mean square of 2.62. On their own k-mesh, these sums have 0.32 states per eV and atom at the Fermi level.", "The resistivity times λ is 28.6 × 10⁻¹⁶ Ω m² in the ab plane and 154 along c, with a harmonic mean of 39.2."]}, "run_times": {"this_property": ["r²SCAN+rVV10 single point with band energies (6 atoms, 243 k-points, bands at 50 k-points): 24 s on 4 vCPUs (Intel Xeon).", "r²SCAN+rVV10 single point with band energies, 4 runs (6 atoms, 243 k-points): from 10 s (bands at 119 k-points) to 18 s (bands at 320 k-points) on 16 vCPUs (Intel Xeon), summing to 54 s.", "BoltzTraP2, band interpolation and Boltzmann transport, 3 runs (6 atoms, 2 bands): from 2 s (50 irreducible k-points) to 2 s (303 irreducible k-points) on 4 vCPUs (Intel Xeon), summing to 6 s.", "Together these used 16 vCPU-minutes."]}}